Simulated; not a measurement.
{"formula": "NaPuBr4", "space_group": "C2/m", "property": "magnetic ground state among collinear orders", "method": {"name": "r²SCAN+rVV10", "program": "dft", "known_error": "On compounds of Ce, Yb and the actinides in our tests, it told rightly whether a magnet has a net moment or is an antiferromagnet in 29 of 41, and gave moments to 30 of 43 that have no magnetic order."}, "notes": ["The moments are spins alone, and a site's is that within a sphere whose radius is about 0.4 of its atom's shortest bond.", "The values with spin–orbit coupling rest on a further run, with no atom moved and the spins started along c. All the others leave it out. A small change in an actinide's spin doesn't show that the coupling matters little.", "A partly filled 5f shell has several states in r²SCAN, and a calculation can end in one that is up to 0.1 eV per atom above the lowest, with another gap and another ranking of the magnetic orders.", "The moments on plutonium are the spins alone, without the orbital moment, which opposes the spin and is usually as large or larger. The real moments on plutonium, and their order, may be quite different, or they may vanish. With five 5f electrons plutonium's real moment is about 1 μB at most, and with six it is zero, so a larger spin here doesn't mean a larger real moment.", "r²SCAN puts the filled 5f levels of plutonium too high and the empty ones too low, so the real gap may be much wider than r²SCAN's, as it was by 1.5 to 2 eV in our tests of three dioxides.", "With spin–orbit coupling a gap in r²SCAN+rVV10 is usually too narrow, so it needn't be nearer the real one than the gap without."], "caution": "Some of these results are doubtful; see the notes after them.", "structure": {"cell": {"a": 12.597, "b": 4.356, "c": 7.326, "beta": 100.9}, "sites": [["Na", "2a", 0, 0, 0], ["Pu", "2d", 0, 0.5, 0.5], ["Br", "4i", 0.1279, 0, 0.3882], ["Br", "4i", 0.3777, 0, 0.1358]], "relaxed_in": "r²SCAN+rVV10", "starting_structure": "a calculated one from the Alexandria database"}, "values": {"magnetic_order": "antiferromagnetic", "kind_of_order_is_decided_in_this_method": true, "net_moment_μB_per_formula_unit": 0.0, "site_moments_μB": {"Pu": [4.78, -4.78]}, "with_spin_orbit": {"sizes_of_spin_moments_μB": {"Pu": 4.61}}, "without_it_on_the_same_k_points": {"sizes_of_spin_moments_μB": {"Pu": 4.78}}, "list_of_orders": [{"order": "the ground state's order (spins opposed in all of the Pu–Pu pairs at 4.36 Å, half at 6.66 Å and none at 7.33 Å)", "energy_meV_per_magnetic_atom": -0.8}, {"order": "spins opposed in all of the Pu–Pu pairs at 4.36 Å, half at 6.66 Å and all at 7.33 Å", "energy_meV_per_magnetic_atom": -0.8}, {"order": "parallel spins", "energy_meV_per_magnetic_atom": 0}, {"order": "spins opposed in none of the Pu–Pu pairs at 4.36 Å, none at 6.66 Å and all at 7.33 Å", "energy_meV_per_magnetic_atom": 0.2}]}, "ground_state": {"method": "r²SCAN+rVV10", "program": "dft", "energy_above_hull_meV_per_atom": 44}, "notes_on_the_results": {"notes": ["By their coarse meshes of k-points, the list's energies can be several meV off.", "Spins are opposed in all of the Pu–Pu pairs at 4.36 Å. The spins form alternating (110) layers, 4.1 Å apart.", "This is the lowest state found from ten collinear starts. The list's distances and energies, per Pu, are from rougher runs with fewer k-points, on the structure relaxed from parallel spins. With the full k-points, and relaxed only where that promised a gain, this state lies 0.7 meV per Pu below parallel spins. Relaxing this order promised next to no gain, so its structure is the one to which the parallel start relaxed. The list leaves out further states, from +0.3 up."]}}